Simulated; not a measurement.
{"formula": "ScTaSbO6", "space_group": "P4_2nm", "property": "Mössbauer parameters", "of": {"nucleus": "121Sb"}, "method": {"name": "r²SCAN", "program": "dft", "known_error": "In our tests its isomer shifts missed 16 measured ones by 0.5 mm/s on average, and its quadrupole couplings missed 83 measured ones of various elements, three of them Sb's, by 10% in the median."}, "notes": ["The parameters are for atoms at rest. Velocities are for the γ ray of 37.13 keV. The coupling is eQVzz, for the ground level's tabulated quadrupole moment Q of −543 mb (Stone, IAEA, INDC(NDS)-0833, 2021).", "The isomer shift is against InSb, from the density at the nucleus by a straight line that is fitted to the measured shifts of 16 sites. In our tests that line put InSb itself at +0.47 mm/s, and not at zero. How well it ranks similar crystals hasn't been tested.", "Spin–orbit coupling is left out, which can move the gradients at and beside Ta and Sb. In our tests it moved some heavy elements' by next to nothing, and Bi's in Bi₂Se₃ by over half."], "caution": "The crystal's structure or ground state is in some doubt; see the notes after the results.", "structure": {"cell": {"a": 4.777, "c": 9.59}, "sites": [["Sc", "2a", 0, 0, 0], ["Ta", "2a", 0, 0, 0.3326], ["Sb", "2a", 0, 0, 0.6673], ["O", "4c", 0.193, 0.193, 0.1708], ["O", "4c", 0.1906, 0.1906, 0.4894], ["O", "4c", 0.2031, 0.2031, 0.8297]], "relaxed_in": "r²SCAN", "starting_structure": "a calculated one from the Alexandria database"}, "values": {"sites": {"Sb": {"isomer_shift_mm_per_s": -0.86, "quadrupole_coupling_mm_per_s": -1.49, "Vzz_1e21_V_per_m2": 3.4, "asymmetry": 0.44, "Vzz_axis": "at right angles to c"}}}, "ground_state": {"method": "r²SCAN", "program": "dft", "energy_above_hull_meV_per_atom": 125, "magnetic_order": "none"}, "notes_on_the_results": {"notes": ["By Löwdin's projections, Sb's valence shell holds 1.40 s and 1.68 p electrons, of which the p orbital along the axis of Vzz holds 0.55 electrons, and the two across it 0.57 each on average. These counts move charge from anions to cations, so they compare only between sites with like neighbours, and to about 0.03 electron. In our tests an imbalance of under 0.2 electron followed the gradient poorly. In a few test crystals an s electron was worth about −19 mm/s of shift, and a p electron +1.", "The remaining notes are on the crystal's structure and ground state.", "By the formula's charges, its Sb has a partly filled s shell, so in the real crystal those ions may split into two valences and open a gap. In our tests BaBiO₃, SrBiO₃ and BiO₂ were metals with one Bi site, but had gaps in lower forms with two."]}, "run_times": {"this_property": ["r²SCAN single point with electric field gradients (18 atoms, 968 k-points): 16 s on 16 vCPUs (AMD EPYC).", "r²SCAN single point with electric field gradients (18 atoms, 432 k-points): 35 s on 4 vCPUs (AMD EPYC).", "r²SCAN single point (18 atoms, 432 k-points): 61 s on 4 vCPUs (AMD EPYC).", "Together these used 11 vCPU-minutes."]}}